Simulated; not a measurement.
{"formula": "Cr3RuRh4", "space_group": "I4/mmm", "property": "altermagnetism and spin splitting", "method": {"name": "r²SCAN", "program": "dft", "known_error": "Its classing of a given order agreed with a second analysis for all 137 antiferromagnets in our tests, so it is as sure as the calculated order and structure."}, "notes": ["The remaining notes are on the crystal's structure and ground state.", "r²SCAN puts the magnetic metals Cr, Fe and Co too low in energy beside many of their compounds, so one that has been made can seem unstable, most of all where that element is among its competing phases.", "r²SCAN can give a metal moments that are too large, or that the real one lacks, and can choose the wrong order.", "r²SCAN's large moments on Cr made several metals' volumes over 5% too large in our tests."], "caution": "The crystal's structure or ground state is in some doubt; see the notes after the results.", "structure": {"cell": {"a": 3.805, "c": 15.028}, "sites": [["Cr", "2a", 0, 0, 0], ["Cr", "4e", 0, 0, 0.2494], ["Ru", "2b", 0, 0, 0.5], ["Rh", "8g", 0, 0.5, 0.1246]], "relaxed_in": "r²SCAN", "starting_structure": "a calculated one from the Alexandria database"}, "values": {"is_altermagnet": false, "largest_spin_moment_within_a_sphere_μB": 2.89}, "ground_state": {"method": "r²SCAN", "program": "dft", "energy_above_hull_meV_per_atom": 14, "magnetic_order": "antiferromagnetic"}, "notes_on_the_results": {"notes": ["In the calculated order, spins are opposed in all of the Cr1–Ru pairs at 2.69 Å and in all of the Cr2–Cr2 pairs at 2.69 Å. An element's sites are numbered as they come in the structure. The real crystal's pattern can be another.", "It isn't an altermagnet, since a translation takes one spin's atoms to the other's, which makes the two spins' bands the same at every k-point. None of the orders that were searched is one.", "The remaining notes are on the crystal's structure and ground state.", "The ground state leaves out spin–orbit coupling, which is strong on Ru, and can change or remove the moments, and with them the order and any gap."]}}